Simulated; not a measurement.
{"formula": "Sc3Zn4Al2", "space_group": "C2/m", "property": "magnetic ground state among collinear orders", "method": {"name": "r²SCAN", "program": "dft", "known_error": "On metals with no moment on V to Ni or in an f shell in our tests, it told rightly whether a magnet has a net moment or is an antiferromagnet in 4 of 7, gave moments to 7 of 18 that have no magnetic order, and made weak magnets' moments several times too large. Its competing phases and elements may have used one too. Put on one zero, their energies agreed within 0.13 meV per atom in nine of ten, but about one magnetic run in fifty ended in another state."}, "notes": ["The moments are spins alone, and a site's is that within a sphere whose radius is about 0.4 of its atom's shortest bond.", "A label such as Sc1 counts that element's sites, in the structure's order.", "The polarisation is averaged over about 0.1 eV."], "caution": "Some of these results are doubtful; see the notes after them.", "structure": {"cell": {"a": 9.904, "b": 4.348, "c": 8.2, "beta": 116.53}, "sites": [["Sc", "2a", 0, 0, 0], ["Sc", "4i", 0.3348, 0, 0.3289], ["Zn", "4i", 0.0711, 0, 0.4069], ["Zn", "4i", 0.2909, 0, 0.9604], ["Al", "4i", 0.3877, 0, 0.7221]], "relaxed_in": "r²SCAN", "starting_structure": "a calculated one from the Alexandria database"}, "values": {"magnetic_order": "ferromagnetic", "kind_of_order_is_decided_in_this_method": false, "net_moment_μB_per_formula_unit": 0.76, "magnetisation_T": 0.056, "site_moments_μB": {"Sc1": 0.13, "Sc2": 0.13}, "spin_polarisation_at_fermi_level_percent": 10, "list_of_orders": [{"order": "parallel spins", "energy_meV_per_magnetic_atom": -0.8}, {"order": "no moments", "energy_meV_per_magnetic_atom": 0}]}, "ground_state": {"method": "r²SCAN", "program": "dft", "energy_above_hull_meV_per_atom": 6}, "notes_on_the_results": {"notes": ["By their coarse meshes of k-points, the list's energies can be several meV off.", "The magnetic order is undecided, since the lowest states are too close to rank with confidence. One of them has no moments, and the values are for another. DFT often gives a metal weak moments that the real one lacks, so this one's may not be real.", "This is the lowest state found from eight collinear starts. The list's distances and energies, per Sc, are from rougher runs with fewer k-points, on the structure relaxed from parallel spins. With the two compared states relaxed and with the full k-points, the best other state lies 2.8 meV per Sc higher."]}}